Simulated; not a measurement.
{"formula": "CoGaO3", "space_group": "R-3", "property": "relaxed structure and formation energy", "method": {"name": "r²SCAN+U (U = 2.3 eV on Co)", "program": "dft", "known_error": "On oxides and halides with a U in our tests, it missed measured formation enthalpies by 0.03 eV per atom and volumes by 1% on average. Its competing phases and elements may have used any of our builds. Put on one zero, their energies agreed within 0.13 meV per atom in nine of ten, but about one magnetic run in fifty ended in another state."}, "notes": ["A learned potential took the relaxation's first steps, and DFT finished it. No distortion of lower symmetry was looked for, except any that an order of spins or orbitals brings, so the crystal may be unstable against one.", "The hull is built from a list of measured and predicted phases of these elements, in the same method. Most of those were relaxed by a learned potential and then loosely by DFT, which in a few left the potential's cell as it was.", "The energies of the metals with a U, and of O₂, F₂ and Cl₂, each have a shift that is fitted to measured formation enthalpies.", "The formation energy is relative to Co's fitted energy, α-Ga and O₂'s fitted energy.", "Our list of phases has no other structure of this formula, so none was compared.", "In a compound of low-spin Fe, Co or Ni without moments, the gap in r²SCAN+U can be too wide as well as too narrow."], "values": {"formation_energy_eV_per_atom": -1.65, "energy_above_hull_meV_per_atom": 48, "band_gap_eV": 2.82, "gap_is_direct": false, "least_direct_gap_eV": 2.92, "density_g_per_cm3": 6.45, "volume_Å3_per_atom": 9.09, "magnetic_order": "none", "dimensions_of_bonding": 3, "is_polar": false, "nearest_neighbours_Å": {"Ga–O": 1.9, "Co–O": 1.91}, "neighbours": {"Co": "6 O (3 at 1.91 and 3 at 1.92 Å) [CoO₆ octahedron, angles 84 to 98°]", "Ga": "6 O (3 at 1.90 and 3 at 2.09 Å) [GaO₆ octahedron, angles 75 to 105°]", "O": "2 Ga at 1.90 and 2.09 Å and 2 Co at 1.91 and 1.92 Å"}, "shortest_distances_of_other_pairs_Å": {"Co–Ga": 2.69, "Co–Co": 2.83, "Ga–Ga": 2.91}, "lowest_mixture_of_other_formulas": [{"formula": "Ga2O3", "space_group": "C2/m", "share_of_atoms": 0.5, "formation_energy_eV_per_atom": -2.176, "structure_is_from": "the Materials Project"}, {"formula": "Co3O4", "space_group": "Fd-3m", "share_of_atoms": 0.467, "formation_energy_eV_per_atom": -1.309, "structure_is_from": "the Materials Project"}, {"formula": "O2", "share_of_atoms": 0.033}], "energy_above_that_mixture_meV_per_atom": 48}, "structure": {"cell": {"a": 4.884, "c": 13.201}, "sites": [["Co", "6c", 0, 0, 0.1569], ["Ga", "6c", 0, 0, 0.3605], ["O", "18f", 0.0096, 0.3073, 0.7518]], "relaxed_in": "r²SCAN+U (U = 2.3 eV on Co)", "before_relaxation": {"source": "a calculated one from the Alexandria database", "space_group": "R-3", "cell": {"a": 4.947, "c": 13.344}, "sites": [["Co", "6c", 0, 0, 0.1568], ["Ga", "6c", 0, 0, 0.3613], ["O", "18f", 0.0111, 0.3073, 0.7519]]}}, "notes_on_the_results": {"notes": ["Through its 6 O, Co shares a face with 1 Ga, edges with 3 Co, and corners with 9 Ga. Through its 6 O, Ga shares a face with 1 Co, edges with 3 Ga, and corners with 9 Co.", "This is the lowest state found from six collinear starts. With the two compared states relaxed and with the full k-points, this state lies 572 meV per Co below parallel spins. Of the final runs with clear moments, the lowest is antiferromagnetic, with moments of up to 3.0 μB, and lies 364 meV per Co above the ground state.", "Occupations of the d shells' natural orbitals, out of 1 for each spin, with U = 2.3 eV on Co: Co, 0.99 × 3, 0.32 × 2 in both spins.", "A run that starts from free atoms' orbitals, with high parallel spins, ends instead in another insulating state with moments of 3.0 μB. That lies 200 meV per atom above the lowest state that a search of the orbitals finds, with both on a starting guess that a learned potential had relaxed and DFT hadn't.", "The band gap is indirect, from a point near k = (0.33, 0.06, 1.09) to a point near k = (0.15, 0.33, 1.03). The least direct gap lies at a point near k = (0.22, 0.22, 1). Here k is in the reciprocal axes of the conventional cell."]}, "run_times": {"relaxation_and_ground_state": ["The learned potential PET-OMat, first guess at the structure, which DFT may not use (10 atoms): 8 s on 4 vCPUs (AMD EPYC).", "r²SCAN+U single point, 11 runs (10 atoms): from 5 s (4×4×4 k-mesh, light settings) to 35 s (98 k-points, spin-polarised) on 4 vCPUs (AMD EPYC), summing to 3.6 min.", "r²SCAN+U single point, 5 runs (spin-polarised): from 7 s (20 atoms, 108 k-points, light settings) to 74 s (10 atoms, 10×10×10 k-mesh) on 16 vCPUs, summing to 2.3 min.", "r²SCAN+U search for the lowest filling of the orbitals, 2 runs (10 atoms, 3×3×3 k-mesh, spin-polarised, light settings): 3.4 to 4.2 min each on 4 vCPUs (AMD EPYC).", "r²SCAN+U relaxation (10 atoms, 100 k-points, 5 steps): 11 s on 4 vCPUs (AMD EPYC).", "r²SCAN+U relaxation, 2 runs (spin-polarised): 28 s (20 atoms, 60 k-points, 9 steps) and 65 s (10 atoms, 432 k-points, 6 steps) on 16 vCPUs (AMD EPYC).", "r²SCAN+U single point with band energies, 3 runs (10 atoms, 432 k-points): from 12 s (bands at 30 k-points) to 17 s (bands at 147 k-points) on 4 vCPUs (AMD EPYC), summing to 42 s.", "Together these used 1.8 vCPU-hours."]}}